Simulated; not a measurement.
{"formula": "NiRh2Cu6", "space_group": "P-1", "property": "relaxed structure and formation energy", "method": {"name": "r²SCAN", "program": "dft", "known_error": "On magnetic metals in our tests, it missed measured formation enthalpies by 0.08 eV per atom and volumes by 2% on average. Its competing phases and elements may have used any of our builds. Put on one zero, their energies agreed within 0.13 meV per atom in nine of ten, but about one magnetic run in fifty ended in another state."}, "notes": ["A learned potential took the relaxation's first steps, and DFT finished it. No distortion of lower symmetry was looked for, except any that an order of spins or orbitals brings, so the crystal may be unstable against one.", "The hull is built from a list of measured and predicted phases of these elements, in the same method. Most of those were relaxed by a learned potential and then loosely by DFT, which in a few left the potential's cell as it was.", "In our tests the cohesive energies of 22 transition metals missed by 0.4 eV per atom on average, and a compound carries its elements' errors in proportion.", "The states at the Fermi level are averaged over about 0.1 eV.", "A label such as Cu1 counts that element's sites, in the structure's order.", "The formation energy is relative to ferromagnetic fcc Ni, fcc Rh and fcc Cu.", "Our list of phases has no other structure of this formula, so none was compared."], "caution": "Some of these results are doubtful; see the notes after them.", "values": {"formation_energy_eV_per_atom": 0.036, "energy_above_hull_meV_per_atom": 36, "cohesive_energy_eV_per_atom": 4.29, "band_gap_eV": 0.0, "states_at_fermi_level_per_eV_per_atom": 0.57, "unenhanced_sommerfeld_coefficient_mJ_per_K2_per_mol_of_atoms": 1.34, "density_g_per_cm3": 9.97, "volume_Å3_per_atom": 11.95, "magnetic_order": "antiferromagnetic", "kind_of_order_is_decided_in_this_method": true, "net_moment_μB_per_formula_unit": 0.0, "dimensions_of_bonding": 3, "is_polar": false, "nearest_neighbours_Å": {"Cu–Cu": 2.48, "Ni–Cu": 2.54, "Rh–Rh": 2.55}, "neighbours": {"Ni": "10 Cu (4 at 2.54, 4 at 2.55 and 2 at 2.56 Å) and 2 Rh at 2.56 Å [cuboctahedron]", "Rh": "2 Rh at 2.55 and 2.56 Å, 1 Ni at 2.56 Å and 9 Cu at 2.57 to 2.63 Å [cuboctahedron]", "Cu1": "8 Cu at 2.48 to 2.60 Å, 2 Ni at 2.55 and 2.56 Å and 2 Rh at 2.57 and 2.63 Å [cuboctahedron]", "Cu2": "7 Cu at 2.49 to 2.64 Å, 1 Ni at 2.55 Å and 4 Rh at 2.58 to 2.61 Å [cuboctahedron]", "Cu3": "7 Cu at 2.48 to 2.64 Å, 2 Ni at 2.54 Å and 3 Rh (2 at 2.58 and 1 at 2.61 Å) [cuboctahedron]"}, "lowest_mixture_of_other_formulas": [{"formula": "Cu", "share_of_atoms": 0.667}, {"formula": "Rh", "share_of_atoms": 0.194}, {"formula": "Ni4Rh", "space_group": "I4/m", "share_of_atoms": 0.139, "formation_energy_eV_per_atom": -0.002, "structure_is_from": "Alexandria"}], "energy_above_that_mixture_meV_per_atom": 36}, "structure": {"cell": {"a": 4.436, "b": 4.469, "c": 5.713, "alpha": 82.94, "beta": 75.37, "gamma": 80}, "sites": [["Ni", "1a", 0, 0, 0], ["Rh", "2i", 0.1043, 0.2235, 0.5583], ["Cu", "2i", 0.222, 0.4446, 0.1024], ["Cu", "2i", 0.3409, 0.6658, 0.6726], ["Cu", "2i", 0.4498, 0.8902, 0.2145]], "relaxed_in": "r²SCAN", "before_relaxation": {"source": "a calculated one from the Alexandria database", "space_group": "P-1", "cell": {"a": 4.496, "b": 4.52, "c": 5.793, "alpha": 82.8, "beta": 75.33, "gamma": 80.02}, "sites": [["Ni", "1a", 0, 0, 0], ["Rh", "2i", 0.1048, 0.2236, 0.5585], ["Cu", "2i", 0.2212, 0.4448, 0.1032], ["Cu", "2i", 0.3405, 0.666, 0.6723], ["Cu", "2i", 0.4496, 0.8903, 0.2145]]}}, "notes_on_the_results": {"notes": ["DFT often gives a metal weak moments that the real one lacks, so this one's may not be real."]}, "run_times": {"relaxation_and_ground_state": ["The learned potential PET-OMat, first guess at the structure, which DFT may not use (9 atoms): 11 s on 4 vCPUs (Intel Xeon).", "r²SCAN single point, 2 runs (9 atoms): 18 s (90 k-points, spin-polarised) and 22 s (320 k-points, light settings) on 4 vCPUs (AMD EPYC).", "r²SCAN single point, 20 runs (spin-polarised): from 11 s (9 atoms, 320 k-points, light settings) to 78 s (18 atoms, 440 k-points) on 16 vCPUs (AMD EPYC), summing to 11 min.", "r²SCAN relaxation (9 atoms, 378 k-points, spin-polarised, 6 steps): 35 s on 16 vCPUs (AMD EPYC).", "r²SCAN single point, 3 runs (18 atoms, spin-polarised, light settings): from 73 s (160 k-points) to 7.1 min (180 k-points) on 16 vCPUs (AMD EPYC), summing to 12 min.", "r²SCAN single point with band energies, 3 runs (18 atoms, 440 k-points, spin-polarised): from 81 s (bands at 191 k-points) to 93 s (bands at 192 k-points) on 16 vCPUs (AMD EPYC), summing to 4.3 min.", "Together these used 7.5 vCPU-hours."]}}